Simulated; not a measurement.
{"series": "the step H in the O vacancy + H on a nearby anion → the vacancy + H₂, in a cell of charge +2, at the O vacancy of amorphous Al₂O₃ in a stack of amorphous Al₂O₃ on amorphous InGaZnO₄, by its depth at interface 2, amorphous InGaZnO₄ over amorphous Al₂O₃", "what_changes": "its depth, and with it the local bonds and strain, which differ from site to site", "about": "These values are gathered from the members' own records, and the series may have further members that aren't given here. A pair of members is compared in the methods that have both. The methods disagree on it if two put it in opposite orders, each by more than any stated margin, and it's otherwise too close to tell if one is within that margin. Signs are counted likewise. A percentage is null where the mean size is within the margin. Agreement between methods doesn't show that they're right.", "quantities": [{"quantity": "the barrier from the start, in eV", "methods_and_checks": ["Plane-wave PAW DFT, with waves that fade out about a cutoff of 510 eV and end at 561, the one k-point (¼, ¼, ¼) and 0.01 eV of Gaussian smearing. A learned potential proposed each route, and r²SCAN and HSE06 each relaxed its ends and its elastic band, unless a member's note says otherwise. The other hybrids are single points on HSE06's path, and the other functionals on r²SCAN's. Each member has its own lowest route, so the partner atoms can differ, as well as what the series changes. A route has a start and an end. Each is this route's own local minimum, with the reactants or the products side by side, and their lowest form can lie well under it. Against 10 measured activation energies of H₂'s reaction with dangling bonds and of the H's loss, with zero-point terms, HSE06 was 0.35 eV off on average (16% of their size). That missed our marks, but beat predicting no change between like cases. The others' mean misses were: HISS 0.36 eV (17%), r²SCAN 0.39 eV (18%). At the Si and Ge of a channel, its barriers counted from H₂ in the gas were on average 0.33 eV too low (21%), and its energies to free an H atom 0.48 eV too high (18%). Some of the measured barriers count from H₂ dissolved in the oxide, which could move that first error by 0.1 eV (6%) either way. Those are all in Si, SiGe, SiC or SiO₂, and no other material's, passivant's or step's energy was checked."], "members": [{"member": "at a depth of 0.4 Å (O214, which was bonded to two Al and two In)", "HSE06": 1.62, "HISS": 1.66, "r²SCAN": 1.55}, {"member": "at a depth of 1.4 Å (O194, which was bonded to three Al)", "note": "The two functionals' paths differ, so only the values on HSE06's are given here. The two paths differ in whether Zn46–O231, Zn46–O92, Zn46–O136, O73–Al181 and O89–Al143 change, so some of the functionals' spread may come from that. HSE06's start and end relaxed to another structure than r²SCAN's, with an atom over 0.7 Å away, so their reaction energies and the barriers from there can't be compared.", "HSE06": 1.41, "HISS": 1.48}, {"member": "at a depth of 2.0 Å (O73, which was bonded to two Al)", "note": "In HSE06 and r²SCAN an atom over 5 Å away moves by over 0.4 Å between the ends, so the energies may include a change in the stack itself. In r²SCAN the program warned that an end may lie above its minimum, which would make the barrier from it too low. In r²SCAN another route's start, with the reactants placed otherwise, lies 0.40 eV under this one's, so the barrier from there is that much higher. The two paths differ in whether In22–O65, In39–O72 and In21–O72 change, so some of the functionals' spread may come from that.", "HSE06": 0.3, "HISS": 0.39, "r²SCAN": 0.21}, {"member": "at a depth of 5.1 Å (O234, which was bonded to three Al)", "note": "In r²SCAN another route's end, with the products placed otherwise, lies 0.72 eV under this one's, so the barrier from there is that much higher.", "HSE06": 1.05, "HISS": 1.15, "r²SCAN": 0.98}], "agreement": {"margin": 0.05, "all methods": {"on_each_member's_sign": {"agree": 4, "disagree": 0}, "on_each_pair's_order": {"agree": 6, "disagree": 0}}, "HISS against HSE06": {"on_each_member's_sign": {"agree": 4, "disagree": 0}, "on_each_pair's_order": {"agree": 6, "disagree": 0}, "mean_difference": 0.075, "mean_absolute_difference_as_percent_of_the_mean_size": 6.8, "mean_absolute_difference_in_changes_between_members_as_percent_of_their_mean_size": 4.6}, "r²SCAN against HSE06": {"on_each_member's_sign": {"agree": 3, "disagree": 0}, "on_each_pair's_order": {"agree": 3, "disagree": 0}, "mean_difference": -0.0767, "mean_absolute_difference_as_percent_of_the_mean_size": 7.7, "mean_absolute_difference_in_changes_between_members_as_percent_of_their_mean_size": 1.5}}}, {"quantity": "the reverse barrier, in eV", "methods_and_checks": ["Plane-wave PAW DFT, with waves that fade out about a cutoff of 510 eV and end at 561, the one k-point (¼, ¼, ¼) and 0.01 eV of Gaussian smearing. A learned potential proposed each route, and r²SCAN and HSE06 each relaxed its ends and its elastic band, unless a member's note says otherwise. The other hybrids are single points on HSE06's path, and the other functionals on r²SCAN's. Each member has its own lowest route, so the partner atoms can differ, as well as what the series changes. A route has a start and an end. Each is this route's own local minimum, with the reactants or the products side by side, and their lowest form can lie well under it. Against 10 measured activation energies of H₂'s reaction with dangling bonds and of the H's loss, with zero-point terms, HSE06 was 0.35 eV off on average (16% of their size). That missed our marks, but beat predicting no change between like cases. The others' mean misses were: HISS 0.36 eV (17%), r²SCAN 0.39 eV (18%). At the Si and Ge of a channel, its barriers counted from H₂ in the gas were on average 0.33 eV too low (21%), and its energies to free an H atom 0.48 eV too high (18%). Some of the measured barriers count from H₂ dissolved in the oxide, which could move that first error by 0.1 eV (6%) either way. Those are all in Si, SiGe, SiC or SiO₂, and no other material's, passivant's or step's energy was checked."], "members": [{"member": "at a depth of 0.4 Å (O214, which was bonded to two Al and two In)", "r²SCAN": 0.08}, {"member": "at a depth of 1.4 Å (O194, which was bonded to three Al)", "note": "The two functionals' paths differ, so only the values on HSE06's are given here. The two paths differ in whether Zn46–O231, Zn46–O92, Zn46–O136, O73–Al181 and O89–Al143 change, so some of the functionals' spread may come from that. HSE06's start and end relaxed to another structure than r²SCAN's, with an atom over 0.7 Å away, so their reaction energies and the barriers from there can't be compared.", "HSE06": 0.52, "HISS": 0.5}, {"member": "at a depth of 2.0 Å (O73, which was bonded to two Al)", "note": "In HSE06 and r²SCAN an atom over 5 Å away moves by over 0.4 Å between the ends, so the energies may include a change in the stack itself. In r²SCAN the program warned that an end may lie above its minimum, which would make the barrier from it too low. In r²SCAN another route's start, with the reactants placed otherwise, lies 0.40 eV under this one's, so the barrier from there is that much higher. The two paths differ in whether In22–O65, In39–O72 and In21–O72 change, so some of the functionals' spread may come from that.", "HSE06": 0.75, "HISS": 0.84, "r²SCAN": 0.75}, {"member": "at a depth of 5.1 Å (O234, which was bonded to three Al)", "note": "In r²SCAN another route's end, with the products placed otherwise, lies 0.72 eV under this one's, so the barrier from there is that much higher.", "HSE06": 0.1, "HISS": 0.14, "r²SCAN": 0.1}]}, {"quantity": "the reaction energy, in eV", "methods_and_checks": ["Plane-wave PAW DFT, with waves that fade out about a cutoff of 510 eV and end at 561, the one k-point (¼, ¼, ¼) and 0.01 eV of Gaussian smearing. A learned potential proposed each route, and r²SCAN and HSE06 each relaxed its ends and its elastic band, unless a member's note says otherwise. The other hybrids are single points on HSE06's path, and the other functionals on r²SCAN's. Each member has its own lowest route, so the partner atoms can differ, as well as what the series changes. A route has a start and an end. Each is this route's own local minimum, with the reactants or the products side by side, and their lowest form can lie well under it. Against 10 measured activation energies of H₂'s reaction with dangling bonds and of the H's loss, with zero-point terms, HSE06 was 0.35 eV off on average (16% of their size). That missed our marks, but beat predicting no change between like cases. The others' mean misses were: HISS 0.36 eV (17%), r²SCAN 0.39 eV (18%). At the Si and Ge of a channel, its barriers counted from H₂ in the gas were on average 0.33 eV too low (21%), and its energies to free an H atom 0.48 eV too high (18%). Some of the measured barriers count from H₂ dissolved in the oxide, which could move that first error by 0.1 eV (6%) either way. Those are all in Si, SiGe, SiC or SiO₂, and no other material's, passivant's or step's energy was checked."], "members": [{"member": "at a depth of 0.4 Å (O214, which was bonded to two Al and two In)", "HSE06": 1.46, "HISS": 1.5, "r²SCAN": 1.47}, {"member": "at a depth of 1.4 Å (O194, which was bonded to three Al)", "note": "The two functionals' paths differ, so only the values on HSE06's are given here. The two paths differ in whether Zn46–O231, Zn46–O92, Zn46–O136, O73–Al181 and O89–Al143 change, so some of the functionals' spread may come from that. HSE06's start and end relaxed to another structure than r²SCAN's, with an atom over 0.7 Å away, so their reaction energies and the barriers from there can't be compared.", "HSE06": 0.89, "HISS": 0.98}, {"member": "at a depth of 2.0 Å (O73, which was bonded to two Al)", "note": "In HSE06 and r²SCAN an atom over 5 Å away moves by over 0.4 Å between the ends, so the energies may include a change in the stack itself. In r²SCAN the program warned that an end may lie above its minimum, which would make the barrier from it too low. In r²SCAN another route's start, with the reactants placed otherwise, lies 0.40 eV under this one's, so the barrier from there is that much higher. The two paths differ in whether In22–O65, In39–O72 and In21–O72 change, so some of the functionals' spread may come from that.", "HSE06": -0.45, "HISS": -0.45, "r²SCAN": -0.54}, {"member": "at a depth of 5.1 Å (O234, which was bonded to three Al)", "note": "In r²SCAN another route's end, with the products placed otherwise, lies 0.72 eV under this one's, so the barrier from there is that much higher.", "HSE06": 0.96, "HISS": 1.01, "r²SCAN": 0.88}], "agreement": {"margin": 0.05, "all methods": {"on_each_member's_sign": {"agree": 4, "disagree": 0}, "on_each_pair's_order": {"agree": 5, "disagree": 0, "too_close_to_tell": 1}}, "HISS against HSE06": {"on_each_member's_sign": {"agree": 4, "disagree": 0}, "on_each_pair's_order": {"agree": 5, "disagree": 0, "too_close_to_tell": 1}, "mean_difference": 0.045, "mean_absolute_difference_as_percent_of_the_mean_size": 4.8, "mean_absolute_difference_in_changes_between_members_as_percent_of_their_mean_size": 4.8}, "r²SCAN against HSE06": {"on_each_member's_sign": {"agree": 3, "disagree": 0}, "on_each_pair's_order": {"agree": 3, "disagree": 0}, "mean_difference": -0.0533, "mean_absolute_difference_as_percent_of_the_mean_size": 6.3, "mean_absolute_difference_in_changes_between_members_as_percent_of_their_mean_size": 5.2}}}]}